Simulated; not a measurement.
{"formula": "CaCu2SiSe4", "space_group": "I-42m", "property": "electric field gradients and quadrupole couplings", "method": {"name": "r²SCAN", "program": "dft", "known_error": "In our tests on 74 crystals, 83 quadrupole couplings of various elements lay typically 10% from the measured ones, and within 25% four times in five, though small ones can be far off."}, "notes": ["The gradients are for atoms at rest. Vzz is the tensor's principal value of largest size. A coupling is the size of eQVzz/h, for the isotope's tabulated quadrupole moment Q (Stone, IAEA, INDC(NDS)-0833, 2021).", "The remaining notes are on the crystal's structure and ground state.", "r²SCAN puts Cu's and Ag's filled d levels too high, so such a compound's gap is typically 0.6 to 1.1 eV too narrow, and can close."], "values": {"sites": {"Ca": {"Vzz_1e21_V_per_m2": 3.36, "asymmetry": 0.0, "isotope": "43Ca", "quadrupole_coupling_size_MHz": 3.32, "highest_NQR_line_MHz": 0.711}, "Cu": {"Vzz_1e21_V_per_m2": 2.22, "asymmetry": 0.0, "Vzz_axis": "along c", "isotope": "63Cu", "quadrupole_coupling_size_MHz": 11.8, "highest_NQR_line_MHz": 5.9}, "Si": {"Vzz_1e21_V_per_m2": 0.144, "asymmetry": 0.0}, "Se": {"Vzz_1e21_V_per_m2": 23.7, "asymmetry": 0.63}}}, "structure": {"cell": {"a": 6.155, "c": 9.747}, "sites": [["Ca", "2a", 0, 0, 0], ["Cu", "4d", 0, 0.5, 0.25], ["Si", "2b", 0, 0, 0.5], ["Se", "8i", 0.2103, 0.2103, 0.3605]], "relaxed_in": "r²SCAN", "starting_structure": "a calculated one from the Alexandria database"}, "ground_state": {"method": "r²SCAN", "program": "dft", "energy_above_hull_meV_per_atom": 64, "magnetic_order": "none"}, "notes_on_the_results": {"notes": ["By Löwdin's projections, Cu's d orbitals hold 9.85 electrons, and dxy + dx²−y² − (dxz + dyz)/2 − dz² is −0.03, with z along the axis of Vzz. These counts move charge from anions to cations, so they compare only between sites with like neighbours, and to about 0.03 electron. A positive imbalance makes Vzz more positive, but uneven p orbitals, which aren't counted, often outweigh it."]}, "run_times": {"this_property": ["r²SCAN single point with electric field gradients (8 atoms, 200 k-points): 15 s on 4 vCPUs (AMD EPYC).", "r²SCAN single point (8 atoms, 200 k-points): 21 s on 4 vCPUs (AMD EPYC).", "Together these used 2.4 vCPU-minutes."]}}